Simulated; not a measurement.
{"formula": "KGaW2O8", "space_group": "P-3m1", "property": "refractive index and optical absorption", "method": {"name": "r²SCAN by independent particles, moved to HSE06's gap, without excitons, local fields, phonons or spin–orbit coupling", "program": "dft", "known_error": "In our tests on 54 crystals with direct gaps over 1.2 eV, it missed the refractive index measured below the gap by 3% on average, while Abbe numbers were about a quarter too high, and absorption near the edge was often only half the measured."}, "notes": ["If p, d or f levels of W form a band edge, spin–orbit coupling mixes them, which can brighten a weak or forbidden transition, though not one that parity forbids.", "The onsets share the error of HSE06's gap. In our tests on 35 oxides of early transition metals to which it gave over 4 eV, HSE06's gap was always wider than the measured one, mostly an edge of absorption, by 1.0 eV on average.", "The remaining notes are on the crystal's structure and ground state.", "In a wide-gap oxide of Ti, V, Nb, Ta, Mo or W, the gap in r²SCAN is typically 0 to 15% below the measured edge of absorption, by our tests."], "structure": {"cell": {"a": 5.654, "c": 7.035}, "sites": [["K", "1a", 0, 0, 0], ["Ga", "1b", 0, 0, 0.5], ["W", "2d", "1/3", "2/3", 0.2562], ["O", "2d", "1/3", "2/3", 1.009], ["O", "6i", 0.1599, 0.8401, 0.3348]], "relaxed_in": "r²SCAN", "starting_structure": "a calculated one from the Open Quantum Materials Database"}, "values": {"refractive_index_at_long_wavelengths": 1.79, "electronic_permittivity": 3.2, "refractive_index_at_589_nm": 1.82, "refractive_index_at_589_nm_by_polarisation": {"across c": 1.8, "along c": 1.85}, "birefringence_at_long_wavelengths": 0.041, "birefringence_at_589_nm": 0.043, "abbe_number": 40, "onset_of_direct_absorption_at_1_per_μm_eV": 6.49, "onset_above_band_gap_eV": 0.19, "onset_of_direct_absorption_at_10_per_μm_eV": 6.57, "direct_absorption_at_589_nm_per_μm": 0, "efficiency_of_an_ideal_solar_cell_0.5_μm_thick_by_direct_absorption_percent": 0.0}, "ground_state": {"method": "r²SCAN", "program": "dft", "energy_above_hull_meV_per_atom": 34, "magnetic_order": "none"}, "notes_on_the_results": {"notes": ["Every transition is moved up by 1.11 eV, which makes the least direct gap 6.29 eV, as in HSE06. That is also its band gap.", "The transition across r²SCAN's least direct gap, at M, is forbidden or nearly so: its Kane energy 2|p|²/m is under 0.01 eV. The first transition at that point whose mean Kane energy is 1 eV or more lies 0.41 eV higher.", "The polarisations' onsets lie close together: their spread, from where one reaches 1 per μm to where all do, is 0.04 eV.", "Up to 13 eV, the mean ε₂, smoothed by 0.1 eV, has peaks of 4.8 at 7.2 eV, 4.6 at 9.0 eV, 4.3 at 9.9 eV and 4.4 at 11.3 eV."]}, "run_times": {"this_property": ["HSE06 single point with band energies (12 atoms, 36 k-points, bands at 4 k-points): 9 s on 16 vCPUs (AMD EPYC).", "r²SCAN single point with independent-particle optics (12 atoms, 100 k-points, 100 bands, k·p interpolation between the k-points): 44 s on 4 vCPUs (Intel Xeon).", "r²SCAN single point with independent-particle optics (12 atoms, 100 k-points, 1 k-point for the optics, 35 empty bands): 22 s on 4 vCPUs (Intel Xeon).", "Together these used 6.8 vCPU-minutes."]}}